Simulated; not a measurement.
{"material": "amorphous Al₅₇Si₃₆Y₇ oxide", "nominal_atomic_percent": {"Al": 21.27, "O": 62.69, "Si": 13.43, "Y": 2.61}, "how_its_cells_were_made": "The learned potential PET-MAD-S 1.6 cooled 6 melts of about 100 atoms (starting temperature 3900 to 4100 K) at 85 to 91 K/ps, with its pressure corrected to DFT's, to 45% of their starting temperature, and then to 300 K in a few ps. VASP, in r²SCAN+rVV10 without spin, then relaxed each glass's atoms and volume at 0 K. Springs kept the hot anions from pairing. So fast a quench leaves more disorder than a real glass has, and the composition may really crystallise or unmix.", "cell": "Number 1 of 6. One cell's values scatter about the glass's.", "atoms_in_the_cell": {"Al": 21, "O": 62, "Si": 13, "Y": 3}, "structure": {"method": "A learned potential's quench, last relaxed in r²SCAN+rVV10 by our DFT code.", "cubic_cell_side_angstrom": 10.884, "positions_angstrom": {"Al": [[10.78, 2.89, 2.91], [3.67, 9.22, 2.71], [7.57, 2.12, 2.03], [0.84, 0.88, 10.24], [9.53, 6.45, 9.91], [1.52, 8.03, 6.73], [1.8, 1.08, 2.44], [1.36, 6.85, 2.0], [2.26, 9.67, 0.53], [6.97, 8.09, 6.5], [6.34, 7.16, 3.15], [2.61, 4.32, 2.17], [0.86, 0.17, 7.26], [8.11, 2.37, 6.62], [1.73, 2.94, 8.42], [7.24, 4.02, 10.44], [6.83, 1.19, 9.64], [9.03, 7.79, 1.4], [6.42, 6.73, 10.23], [9.56, 0.93, 4.16], [1.69, 5.58, 10.16]], "O": [[1.85, 9.78, 6.54], [1.54, 1.09, 8.61], [10.57, 7.15, 1.88], [0.65, 2.74, 10.12], [7.05, 5.28, 9.1], [5.71, 5.3, 0.22], [4.07, 6.46, 5.0], [10.16, 0.61, 0.04], [10.82, 5.23, 10.23], [5.11, 8.28, 6.87], [5.44, 10.83, 4.9], [8.88, 3.51, 10.26], [9.62, 1.85, 5.78], [0.48, 3.4, 7.27], [8.97, 2.19, 3.03], [3.0, 0.0, 3.15], [0.24, 1.03, 3.27], [2.55, 4.4, 9.21], [2.19, 5.74, 3.28], [4.0, 9.76, 0.73], [1.74, 7.31, 10.03], [8.21, 10.34, 9.61], [4.0, 9.07, 9.13], [1.2, 9.77, 10.01], [8.14, 6.65, 0.14], [8.25, 3.96, 7.16], [10.42, 3.78, 1.48], [1.85, 0.51, 0.8], [3.6, 8.93, 4.6], [6.94, 3.61, 1.36], [10.09, 8.07, 10.28], [7.65, 1.06, 0.54], [1.22, 1.32, 5.89], [6.93, 2.18, 5.42], [7.87, 7.76, 2.74], [1.41, 6.88, 5.42], [2.08, 5.5, 0.96], [1.78, 2.84, 2.47], [2.21, 8.46, 1.91], [3.29, 2.71, 7.41], [2.74, 4.34, 5.39], [6.11, 8.41, 10.59], [2.89, 7.25, 7.48], [6.25, 7.99, 4.82], [7.75, 1.15, 7.95], [8.61, 10.44, 4.32], [5.22, 8.42, 2.61], [4.98, 6.62, 8.99], [6.3, 1.36, 2.99], [6.2, 2.83, 9.66], [5.55, 0.09, 9.84], [7.79, 9.4, 7.19], [9.3, 6.17, 8.26], [4.35, 2.26, 4.96], [0.16, 3.54, 4.53], [5.13, 4.3, 6.67], [8.64, 9.61, 1.29], [10.09, 10.75, 7.7], [0.32, 8.18, 7.94], [7.26, 6.45, 6.75], [5.98, 5.53, 2.94], [4.25, 3.85, 1.92]], "Si": [[5.01, 9.56, 10.33], [0.23, 2.68, 5.87], [4.64, 7.92, 5.28], [8.02, 5.42, 7.7], [0.6, 8.34, 9.49], [2.52, 5.87, 4.88], [5.64, 4.59, 1.71], [4.17, 7.77, 8.22], [5.82, 1.48, 4.57], [8.56, 10.54, 8.0], [8.8, 10.76, 0.19], [10.38, 3.71, 10.78], [3.92, 3.45, 6.08]], "Y": [[4.74, 4.31, 8.73], [3.21, 0.15, 5.31], [7.08, 9.87, 3.13]]}}, "density": {"method": "The volume that VASP's r²SCAN+rVV10 gave after the learned potential's quench.", "known_error": "It was 4% from the measured density (root mean square) in 45 oxide glasses and dense films.", "g_per_cm3": 2.82}, "thermal_conductivity": {"method": "Calculated by the harmonic theory of Allen and Feldman, in r²SCAN+rVV10 without spin, by our plane-wave PAW DFT code. That relaxed the cell's atoms again at its volume, to 0.003 eV/Å, and found its force constants by perturbation theory, at 500 eV and Γ. They were interpolated to 4×4×4 wavevectors, with the long-ranged forces of the Born charges. A mode's diffusivity sums its couplings to the others by the heat flux, and we gave that sum's delta function a Gaussian's standard deviation of 1.5 meV, which is four spacings of the lower half of the modes. The modes have Bose–Einstein statistics, and the structure is frozen at every temperature. Anharmonicity, the long free paths of sound waves, any electrons' heat and a film's interfaces are left out.", "known_error": "It usually reads low, and it failed its check on films. For about 55 bulk oxide glasses at room temperature, it gave a median 0.8 of the measured value, and 0.65 to 1.1 for eight in ten. About a quarter of those were measured as diffusivities, which we multiplied by our own heat capacities. For 19 oxide and nitride films the median was 0.8 too, but that range was 0.5 to 1.6, and it predicted the changes between one laboratory's films no better than assuming none. In–Zn and In–Ga–Zn oxides read 0.45 to 0.75, and no oxide of Hf or Zr could be checked. Other temperatures are nearly unchecked, and the cold values can be much lower still, as Si₃N₄'s was at 100 K.", "at_300_k_w_per_m_k": 0.988, "along_x_y_and_z_at_300_k_w_per_m_k": [0.978, 1.0, 0.983], "by_temperature_w_per_m_k": {"100 K": 0.454, "150 K": 0.659, "200 K": 0.806, "250 K": 0.911, "300 K": 0.988, "400 K": 1.09, "500 K": 1.15, "600 K": 1.18}}, "dielectric_response": {"method": "Perturbation theory in r²SCAN+rVV10 by our DFT code, on a shifted 2×2×2 mesh, with the ions' part from the harmonic modes at Γ. One soft mode can dominate that part in a cell.", "known_error": "These weren't themselves checked against measurements. In 356 oxide cells both constants were a median 2% above those of a method in VASP, whose static constant erred by about 25% against measured oxides. That one was 1.6 to 1.8 times too high for five of nine films with much La or Zr, and only 0.4 to 0.6 of the four highest measured constants, those of Nb₂O₅, SrTa₂O₆, LaLuO₃ and a bismuth borate.", "electronic_dielectric_constant": 2.54, "static_dielectric_constant": 6.59, "mean_born_charges_e": {"Al": 2.73, "O": -1.74, "Si": 3.1, "Y": 3.43}}, "run_times": ["r²SCAN+rVV10 relaxation, perturbation theory with a field and Allen–Feldman sums in our DFT code (99 atoms): 357 s on 16 vCPUs (AMD EPYC)."]}